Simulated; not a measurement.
{"formula": "CuNbF6", "space_group": "Fm-3m", "property": "Seebeck coefficient against doping and temperature", "of": {"carriers": "electrons"}, "method": {"name": "Boltzmann equation at a constant relaxation time, on HSE06's bands with spin–orbit coupling, as our own script fitted them to its levels and r²SCAN's", "program": "The DFT code and BoltzTraP2 26.3.1", "known_error": "In our tests on 16 doped crystals with gaps under 1 eV in r²SCAN, it missed 66 measured coefficients by 20 μV/K in the median, and nine in ten by under 70."}, "notes": ["BoltzTraP2 interpolated the bands from 70 k-points that symmetry leaves distinct, and misses further points near the edges by about 2 meV.", "Each mass is that of one parabolic band with as many electrons and the same conductivity or Seebeck coefficient.", "While one sign of carrier conducts, the coefficient depends on how the relaxation time changes with energy, and not on its length. The second set of values has scattering in proportion to the density of states, which in doped crystals missed measurements by more, nearly always falling short, and sometimes had the wrong sign.", "Doping only moves the Fermi level in the static crystal's bands, which is crude at 10²¹ per cm³. Phonon drag and polarons are left out, and whether the crystal can be so doped or so heated isn't calculated.", "The remaining notes are on the crystal's structure and ground state.", "r²SCAN puts Cu's and Ag's filled d levels too high, so such a compound's gap is typically 1 to 2 eV too narrow, and can close."], "caution": "Some of these results are doubtful; see the notes after them.", "values": {"net_doping_per_cm3": [1e+18, 1e+19, 1e+20, 1e+21], "seebeck_coefficient_microvolt_per_K": {"300 K": [-826, -627, -429, -233], "600 K": [-874, -675, -477, -277], "900 K": [-849, -693, -495, -295]}, "seebeck_coefficient_with_scattering_by_density_of_states_microvolt_per_K": {"300 K": [-765, -566, -368, -174], "600 K": [-842, -644, -445, -247], "900 K": [-817, -675, -477, -277]}, "conductivity_over_relaxation_time_1e18_per_ohm_m_s": {"300 K": [0.0017, 0.017, 0.17, 1.6], "600 K": [0.00078, 0.0078, 0.078, 0.74], "900 K": [0.00051, 0.005, 0.049, 0.48]}, "undoped_seebeck_coefficient_microvolt_per_K": {"900 K": 837}, "undoped_seebeck_coefficient_with_scattering_by_density_of_states_microvolt_per_K": {"900 K": 917}, "undoped_conductivity_over_relaxation_time_1e18_per_ohm_m_s": {"900 K": 0.0002}, "undoped_carriers_of_each_sign_per_cm3": {"900 K": 5.4e+16}, "fermi_level_above_the_conduction_band_bottom_eV": {"300 K": [-0.2, -0.14, -0.08, -0.02], "600 K": [-0.46, -0.34, -0.22, -0.1], "900 K": [-0.73, -0.55, -0.37, -0.19]}, "conductivity_mass_in_electron_masses": {"300 K": [16, 16, 16, 18], "600 K": [36, 36, 36, 38], "900 K": [57, 57, 57, 59]}, "seebeck_mass_in_electron_masses": {"300 K": [13, 13, 13, 13], "600 K": [9.5, 9.5, 9.4, 9.1], "900 K": [7.3, 7.3, 7.3, 7.0]}, "highest_power_factor_over_relaxation_time_1e10_W_per_m_K2_s": {"300 K": 8.5, "600 K": 5.7, "900 K": 4.1}, "doping_at_that_power_factor_per_cm3": {"300 K": 1e+21, "600 K": 1e+21, "900 K": 1e+21}, "seebeck_coefficient_at_that_power_factor_microvolt_per_K": {"300 K": -233, "600 K": -277, "900 K": -295}, "gap_of_these_bands_eV": 1.89}, "structure": {"cell": {"a": 8.13}, "sites": [["Cu", "4a", 0, 0, 0], ["Nb", "4b", 0.5, 0.5, 0.5], ["F", "24e", 0.2643, 0, 0]], "relaxed_in": "r²SCAN", "starting_structure": "a calculated one from the Open Quantum Materials Database"}, "ground_state": {"method": "r²SCAN", "program": "dft", "energy_above_hull_meV_per_atom": 46, "magnetic_order": "none"}, "notes_on_the_results": {"notes": ["The electrons are so heavy that they may hop rather than move in bands, which the calculation assumes.", "The bands are r²SCAN's, corrected by a fit to HSE06's own levels at 52 k-points. Near the edges the fit misses a point that is left out of it by about 3 meV, on average.", "The bands have a gap of 1.89 eV, against a gap of 0.65 eV in r²SCAN with spin–orbit coupling.", "Within 0.3 eV of their bottom, the conduction bands have minima at L (4 valleys), at L (one valley, 0.07 eV higher) and at L (4 valleys, 0.17 eV higher). Valleys with a barrier of under 15 meV between them count as one.", "The undoped crystal's own electrons and holes change the coefficient by 10 μV/K or more up to 10¹⁸ per cm³ at 900 K, and the second set's often at heavier doping and lower temperature too. Those values hang on the gap, and on giving electrons and holes the same relaxation time.", "The undoped values hang on the gap, and the coefficient above all on the assumption that electrons and holes have the same relaxation time. At 900 K they hold only for a perfect crystal, since a real one's defects can outnumber so few carriers. At 900 K the coefficient can be tens of μV/K off, since the sums count no state over 18 kT from the Fermi level. At 300 and 600 K the gap is too wide for the sums to give them.", "The highest power factor is sought among the dopings of 10¹⁷ to 10²¹ per cm³ that give the coefficient the carriers' own sign, and leave the Fermi level within 0.5 eV of the gap. At 300, 600 and 900 K it is still rising at one of those limits."]}, "run_times": {"this_property": ["r²SCAN+SOC single point with band energies, 3 runs (8 atoms, 5×5×5 k-mesh): from 5 s to 11 s (both of those: bands at 4 k-points) on 4 vCPUs, summing to 25 s.", "r²SCAN+SOC single point with band energies (8 atoms, 5×5×5 k-mesh, bands at 70 k-points): 9 s on 16 vCPUs (AMD EPYC).", "Gaussian-process model of a hybrid's correction to the bands, 3 runs: 1 s each on 4 vCPUs (AMD EPYC), summing to 3 s.", "HSE06+SOC single point with band energies, 2 runs (8 atoms, 3×3×3 k-mesh, light settings): 36 s (bands at 28 k-points) and 72 s (bands at 20 k-points) on 16 vCPUs (Intel Xeon).", "BoltzTraP2, band interpolation and Boltzmann transport (8 atoms, 8 bands, 70 irreducible k-points): 5 s on 4 vCPUs (AMD EPYC).", "BoltzTraP2, band interpolation and search for valleys (8 atoms, 8 bands, 70 irreducible k-points): 2 s on 4 vCPUs (AMD EPYC).", "Together these used 34 vCPU-minutes."]}}